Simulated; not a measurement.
{"formula": "MgP", "space_group": "P4_2/mnm", "property": "Bader charges", "method": {"name": "r²SCAN, with Bader's analysis of the density", "program": "our DFT code", "known_error": "In our tests on over 100 crystals, our DFT code's and VASP's mean charges of an element differed by 0.01 e in the median, and by about 0.3 e at most, in perchlorates, where our DFT code's match a calculation with all the electrons."}, "notes": ["A Bader charge is not an oxidation state: in a salt it's usually smaller, and in an alloy it also counts how the atoms share the space.", "Our own script averages the atoms' charges, and gives any maximum of the density on a bond between two like atoms of a non-metal or metalloid to those atoms."], "structure": {"cell": {"a": 5.305, "c": 6.412}, "sites": [["Mg", "4d", 0, 0.5, 0.25], ["P", "4f", 0.1488, 0.1488, 0]], "relaxed_in": "r²SCAN", "starting_structure": "a calculated one from the Alexandria database"}, "values": {"mean_charges_e": {"Mg": 1.61, "P": -1.61}, "mean_basin_volumes_Å3": {"Mg": 7.0, "P": 38.1}}, "ground_state": {"method": "r²SCAN", "program": "our DFT code", "energy_above_hull_meV_per_atom": 76, "magnetic_order": "none"}, "notes_on_the_results": {"notes": ["The remaining notes are on the crystal's structure and ground state.", "At its size, the gap in r²SCAN is typically 20 to 40% too narrow, by our tests, and can be under half the real one."]}, "run_times": {"this_property": ["Our DFT code, r²SCAN single point with Bader charges (8 atoms, 200 k-points): 8 s on 4 vCPUs (AMD EPYC)."]}}